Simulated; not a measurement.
{"formula": "Sr4CoSbO8", "space_group": "Cmmm", "property": "lattice thermal conductivity", "of": {"temperature_K": 300}, "method": {"name": "the phonons' Boltzmann equation with three-phonon, four-phonon and isotope scattering but none by spins, and wave-like tunnelling between branches, on forces from r²SCAN+U", "program": "The DFT code, phono3py 4.13 and FourPhonon 1.3, with our own scripts for the force constants", "known_error": "In our test of r²SCAN near 300 K on 7 crystals with such strongly damped phonons, it was typically a factor of 1.4 from the measured value, and mostly too low. None of those was a metal or a magnet, or held hydrogen."}, "notes": ["The crystal is taken as perfectly ordered, and any mixing of its elements on one kind of site, as in a solid solution, would usually lower the conductivity, and greatly if their masses differ widely.", "The conductivity is a mean over directions, for the perfect lattice as it is at 0 K, whether or not that survives to this temperature.", "The force constants were fitted to the forces in 50 randomly displaced supercells, with Born charges found by perturbation theory with PBEsol+U, on the crystal as relaxed in that, with a U of 3.32 eV on Co.", "The strongest bonds set the cubic forces' share, which says little of a loosely held atom.", "The carriers' medians are weighted by the heat that each mode carries, and that of the free path needn't be the product of the other two. These medians follow whichever modes still carry the heat, so more scattering can raise them.", "Branches are counted from the lowest at each wavevector.", "The phonons' mesh has 486 wavevectors, and a listed mode's share of the heat is that of all its equivalent wavevectors together. The modes nearest Γ also stand for the longer waves that the mesh misses, so their shares, and those of the lowest frequencies, depend on the mesh. The four-phonon rates are sampled at random, so the lifetime and share of a mode that is scattered mostly that way can be far off.", "Tunnelling between branches is in the conductivity, and is left out of the shares of the heat and of the medians.", "An element's sites are numbered in the order in which the structure lists them.", "The heat capacity and the diffusivity too are the vibrations' alone.", "Wavevectors q are in the reciprocal axes of the conventional cell. After ≡ comes the shortest equivalent one.", "The values leave out spin–orbit coupling.", "The remaining notes are on the crystal's structure and ground state.", "In our tests on oxides, the gap in r²SCAN with a U missed measured ones by 0.5 eV on average, and was about as often too wide as too narrow.", "r²SCAN+U can choose the wrong magnetic order, or give one to a crystal that really has none."], "caution": "Some of these results are doubtful; see the notes after them.", "values": {"conductivity_W_per_m_K": 1.8, "conductivity_by_axis_W_per_m_K": {"a": 1.9, "b": 1.6, "c": 1.9}, "isotopically_pure_conductivity_W_per_m_K": 1.8, "conductivity_in_100_nm_grains_W_per_m_K": 1.6, "conductivity_by_axis_within_one_100_nm_grain_W_per_m_K": {"a": 1.8, "b": 1.4, "c": 1.7}, "frequency_below_which_heat_is_carried_in_100_nm_grains_cm-1": {"50%": 122, "90%": 362}, "percent_of_heat_by_the_lowest_three_branches_in_100_nm_grains": 26, "lattice_thermal_diffusivity_mm2_per_s": 0.74, "isochoric_heat_capacity_MJ_per_m3_K": 2.44, "heat_carriers": {"median_free_path_nm": 2.3, "median_speed_km_per_s": 2.8, "median_lifetime_ps": 1.0, "percent_of_heat_capacity_that_carries_half_the_heat": 2.7}, "frequency_below_which_heat_is_carried_cm-1": {"50%": 103, "90%": 345}, "percent_of_heat_by_frequency_cm-1": {"0 to 100": 49, "100 to 200": 25, "200 to 300": 12, "300 to 400": 7, "400 to 500": 1, "500 to 600": 2, "over 600": 4}, "percent_of_heat_by_branch": {"1": 8, "2": 16, "3": 4, "4": 15, "5": 5, "6": 2, "7 to 42": 49}, "modes_that_carry_the_most_heat": [{"branch": 4, "at": "q = (0, 1/3, 0)", "equivalent_wavevectors": 2, "frequency_cm-1": 59, "speed_km_per_s": 6.4, "lifetime_ps": 6.6, "percent_of_heat": 4.2}, {"branch": 4, "at": "q = (1/9, 0, 0)", "equivalent_wavevectors": 2, "frequency_cm-1": 38, "speed_km_per_s": 5.6, "lifetime_ps": 10, "percent_of_heat": 3.4}, {"branch": 4, "at": "q = (0, 0, 1/9)", "equivalent_wavevectors": 2, "frequency_cm-1": 38, "speed_km_per_s": 5.6, "lifetime_ps": 8.9, "percent_of_heat": 3.0}, {"branch": 1, "at": "q = (1/9, 0, 0)", "equivalent_wavevectors": 2, "frequency_cm-1": 22, "speed_km_per_s": 3.2, "lifetime_ps": 24, "percent_of_heat": 2.6}, {"branch": 2, "at": "q = (0, 0, 1/9)", "equivalent_wavevectors": 2, "frequency_cm-1": 25, "speed_km_per_s": 3.6, "lifetime_ps": 18, "percent_of_heat": 2.5}, {"branch": 4, "at": "q = (1/9, 0, 1/9)", "equivalent_wavevectors": 4, "frequency_cm-1": 55, "speed_km_per_s": 5.6, "lifetime_ps": 3.9, "percent_of_heat": 2.3}, {"branch": 2, "at": "q = (1/9, 1/3, 1/9)", "equivalent_wavevectors": 8, "frequency_cm-1": 44, "speed_km_per_s": 3.2, "lifetime_ps": 5.3, "percent_of_heat": 2.1}, {"branch": 2, "at": "q = (0, 1/3, 0)", "equivalent_wavevectors": 2, "frequency_cm-1": 29, "speed_km_per_s": 3.0, "lifetime_ps": 13, "percent_of_heat": 1.8}], "heat_capacity_weighted_anharmonic_linewidth_percent_of_frequency": 6.3, "that_linewidth_without_four_phonon_scattering_percent": 4.0, "cubic_forces_at_classical_thermal_displacements_percent_of_harmonic": 15, "four_phonon_percent_of_heat_carrying_phonons_scattering": 26, "tunnelling_percent_of_conductivity": 26}, "structure": {"cell": {"a": 5.641, "b": 12.405, "c": 5.635}, "sites": [["Sr", "4i", 0, 0.3553, 0], ["Sr", "4j", 0, 0.142, 0.5], ["Co", "2a", 0, 0, 0], ["Sb", "2c", 0.5, 0, 0.5], ["O", "4i", 0, 0.1568, 0], ["O", "4j", 0, 0.3383, 0.5], ["O", "8o", 0.2547, 0, 0.2549]], "relaxed_in": "r²SCAN+U (U = 2.3 eV on Co)", "starting_structure": "a calculated one, made by putting other elements into a structure from the Materials Project or the Crystallography Open Database and relaxing it with the learned potential PET-OMat"}, "ground_state": {"method": "r²SCAN+U", "program": "dft", "energy_above_hull_meV_per_atom": 0, "magnetic_order": "antiferromagnetic", "kind_of_order_is_decided_in_this_method": false}, "notes_on_the_results": {"notes": ["The forces are those of the antiferromagnetic state that was calculated, at 0 K. Its spins or orbitals then have less symmetry than the crystal, so the fit averages the force constants over their domains, and misses the harmonic forces by 0.8%. Heat that the spins carry is left out, and so is their scattering of phonons. That scattering would lower the lattice's part, above all where the spins are disordered. In our test at 300 K, MnF₂, MnO and MnTe, and NiO and Fe₂O₃ with a U, came out at 0.7 to 1.4 times their measured conductivities, but Cr₂O₃ at 3.4 times.", "The conductivity would be 43% higher without four-phonon scattering, and 3% lower in the relaxation-time approximation.", "Our own correction for the longest sound waves, which phono3py's mesh samples poorly, gives 8% of the conductivity.", "The grains' walls are taken to scatter every phonon. The conductivity in grains includes 0.46 W/(m K) of tunnelling, which was calculated again with the walls' scattering added to the modes' widths. The values by axis within one grain include tunnelling.", "Tunnelling isn't calculated again for the mean values without four-phonon scattering and with one isotope of each element, but is held at 0.46 W/(m K).", "By the fitted force constants, the lowest optical mode at Γ is 12 cm⁻¹, with 67% of its kinetic energy on O (23% on O3 and 22% on O1) and 33% on Sr (28% on Sr2); and the lowest mode of the waves that double the cell, at the zone-boundary point q = (1, 0, 0) ≡ (0, 1, 0), is 30 cm⁻¹, with 65% of its kinetic energy on O (23% on O2 and 23% on O3) and 35% on Sr (28% on Sr1). Under 40 cm⁻¹ the fit can be off by tens of cm⁻¹, and can hide a weak instability. A mode can be low because its atoms are heavy, so these shares needn't show which atom is held most loosely. But a separate calculation by frozen waves gave 12i cm⁻¹ for the lowest optical mode at Γ and 9i cm⁻¹ for the lowest mode of the waves that double the cell. So at least one of the two calculations is off there, and the conductivity may be too.", "At 300 K its phonons are strongly damped. Heat then also shifts their frequencies, which is left out, and can change the value by a third or more.", "The fitted force constants give no imaginary phonon.", "Its harmonic spectrum, by frozen waves, leaves it unsettled whether any mode is imaginary. The lowest came out at 12i cm⁻¹ at Γ."]}, "run_times": {"this_property": ["Drawing of randomly displaced supercells: 3 s on 4 vCPUs (AMD EPYC).", "r²SCAN+U single point, 54 runs (spin-polarised): from 30 s (84 atoms, 4 k-points) to 4.5 min (140 atoms, 12 k-points) on 16 vCPUs (AMD EPYC), summing to 86 min.", "PBEsol+U single point, 2 runs (28 atoms, 24 k-points, spin-polarised): 15 to 23 s each on 4 vCPUs (AMD EPYC).", "PBEsol+U single point (28 atoms, 120 k-points, spin-polarised): 25 s on 16 vCPUs (AMD EPYC).", "PBEsol+U search for the lowest filling of the orbitals (28 atoms, 12 k-points, spin-polarised, light settings): 41 s on 4 vCPUs (AMD EPYC).", "PBEsol+U relaxation (28 atoms, 24 k-points, spin-polarised, 5 steps): 15 s on 16 vCPUs (AMD EPYC).", "PBEsol+U single point with band energies, 3 runs (28 atoms, 120 k-points, spin-polarised): from 22 s (bands at 15 k-points) to 39 s (bands at 63 k-points) on 16 vCPUs (AMD EPYC), summing to 99 s.", "PBEsol+U DFPT permittivity and Born charges with their ground state (28 atoms, 60 k-points, further k-points of its own for the field's response, spin-polarised): 2.1 min on 16 vCPUs (AMD EPYC).", "phono3py and FourPhonon, phonon Boltzmann transport with three-phonon scattering and randomly sampled four-phonon processes, after a fit of force constants to given forces (14 atoms, 486 three-phonon q-points): 5.0 min on 16 vCPUs (Intel Xeon).", "Together these used 26 vCPU-hours."]}}